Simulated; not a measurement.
{"title": "Further dissociation, on bare monoclinic HfO₂(-111): first WF₆ dissociates at its bond to F; and in this step the fragment gives F to the face", "sort": "further dissociation", "process": "Steps of this sort occur in chemical vapour and atomic layer deposition. These molecules and this surface are one of many combinations that were calculated for comparison, and need not be a working process.", "equation": "WF₅* → WF₄* + F*", "notation": "A star marks what is bound to the surface.", "surface": "bare monoclinic HfO₂(-111), carrying the product of WF₆ → WF₅* + F*. Its W atom is bonded to two O of the face's own", "molecules": ["WF₆, tungsten hexafluoride"], "series": [{"series": "on several surfaces: first WF₆ dissociates at its bond to F; and in this step the fragment gives F to the face", "what_changes": "the surface", "here": "bare monoclinic HfO₂(-111)"}, {"series": "on bare monoclinic HfO₂(-111): WF₆ loses one F after another, the first as it arrives from the gas", "what_changes": "the number of ligands already lost", "here": 1}], "method": {"slab": "The slab was cut from the bulk crystal, with 3 trilayers, of which the lowest is held. Its back is bare and relaxed. The cell has r²SCAN+rVV10's own lattice constants. For this record DFT relaxed all but the 36 held atoms of the slab's 115 (Hf₃₆WO₇₂F₆), in a periodic cell of 11.87 by 12.09 Å at 114° (1.31 nm²) that is 25 Å high.", "dft": "Plane-wave PAW DFT in our DFT code, with a cutoff of 570 eV (around which the plane waves fade out), the Γ point alone, Gaussian smearing of 0.01 eV and a dipole correction. Structures were converged on r²SCAN+rVV10's own forces, to 0.03 eV/Å unless a doubt says otherwise, by our optimiser, in which a learned potential only chooses the next point. Each energy is then a single point with a search for lower electronic states, magnetic ones included. The values in HSE06-D3(BJ), rev-vdW-DF2, RPBE and ωB97M-V are such single points on r²SCAN+rVV10's structures, and not those methods' own minima or saddles. RPBE has no dispersion term, so can put a state that dispersion binds, as it does a large adsorbed molecule, far too high.", "search": "Paths were searched with the potential PET-MAD (PET-MAD-S 1.6, learned from r²SCAN without spin), with D3(BJ) added. From 20 choices of reacting atoms it relaxed 297 poses with the bonds half made, tried to climb from 48 of them to saddles, and drove the bonds from 30 other starts, and found 16 paths, repeats included. The choices were of these sorts: towards a Hf atom bonded to one F and six O, with the W brought to an O atom bonded to three Hf; towards a Hf atom bonded to one F and six O, with the W brought to an O atom bonded to two Hf; towards a Hf atom bonded to six O, with the W brought to an O atom bonded to three Hf; towards a Hf atom bonded to six O, with the W brought to an O atom bonded to two Hf. A second learned potential made 184 further searches for saddles. 5 of the lowest paths were then tried in DFT. The record gives one that runs downhill from the gas if there is one, and otherwise the lowest, preferring those without side reactions. Each saddle has a negative curvature in DFT, and was followed down on both sides. A lower path, or another reaction altogether, may exist.", "zero_point_terms": "They are harmonic, from the vibrations of 5 atoms at and around the reacting bonds, with all the others held. Each is for r²SCAN+rVV10's own states, and needn't suit a method whose value is between others. ", "warnings": "The optimiser's points go through the program's interface for dynamics, which can warn of a trajectory's energy whenever the search jumps to an unrelated structure. A real change of electronic state at a given structure shows against its single point, and is then listed as a doubt."}, "known_errors": ["This sort of step hasn't been checked against measurements. Where 17 of our saddles' energies from the gas were set against experiments, mostly for small molecules on silicon and metals, r²SCAN+rVV10 was off by 0.38 eV on average (70% of their mean size), and too low in 16. On the same structures the error was 0.30 eV (55%) in rev-vdW-DF2, 0.28 eV (51%) in RPBE.", "In 97 random steps of this kind, searched with one potential, a second search with twice the tries found a path more than 0.1 eV lower, or one with no barrier, in 16, where barriers averaged 0.9 eV. Three slower ones hadn't ended, and neither search can find a mechanism that wasn't among its routes.", "On our structures, mostly of non-metals, VASP's single points repeated 133 of r²SCAN+rVV10's barriers to 0.008 eV on average (1% of their mean size), and 159 reaction energies to 0.012 eV (1%). A finer k-mesh moved such values by under 0.01 eV on average (under 1%), and by 0.17 eV at most.", "Energies are electronic ones, extrapolated to no smearing, with no zero-point, thermal or entropy terms and no spin–orbit coupling. They hold for this slab and coverage, and the slab's size wasn't varied for this case."], "doubts": ["Some of these results are doubtful; see the notes after them."], "reacting_bonds": {"site_and_mechanism": "towards a Hf atom bonded to one F and six O, with the W brought to an O atom bonded to two Hf (as the search began, since a pair that it drew together doesn't meet on the path)", "bonds_to_break": ["W109–F110"], "pairs_that_the_search_drew_together": ["W109–O108"], "bonds_free_to_break_or_stay": ["O108–Hf98"]}, "outcome": "One saddle was found on the path.", "values": [{"quantity": "barrier", "definition": "The energy of the saddle less that of the surface before the step.", "eV": {"r²SCAN+rVV10": 0.28, "HSE06-D3(BJ)": 0.19, "rev-vdW-DF2": 0.14, "RPBE": -0.16, "ωB97M-V": 0.34}, "agreement": "The slab's 4 methods with dispersion span 0.20 eV, or 71% of r²SCAN+rVV10's value. RPBE, without dispersion, has the opposite sign to r²SCAN+rVV10.", "zero_point_term_to_add_eV": {"r²SCAN+rVV10": -0.01}}, {"quantity": "reverse barrier", "definition": "The energy of the saddle less that of the path's end.", "eV": {"r²SCAN+rVV10": 0.08, "HSE06-D3(BJ)": 0.11, "rev-vdW-DF2": 0.11, "RPBE": 0.23, "ωB97M-V": 0.09}, "agreement": "The slab's 4 methods with dispersion span 0.03 eV.", "zero_point_term_to_add_eV": {"r²SCAN+rVV10": -0.01}}, {"quantity": "largest rise", "definition": "Each method's own largest rise from one state to a later one, between the reactants and the products, among the states that it calculated. In r²SCAN+rVV10 it's from the surface before the step to the saddle.", "eV": {"r²SCAN+rVV10": 0.28, "HSE06-D3(BJ)": 0.19, "rev-vdW-DF2": 0.14, "RPBE": 0.0, "ωB97M-V": 0.34}, "agreement": "The slab's 4 methods with dispersion span 0.20 eV, or 71% of r²SCAN+rVV10's value.", "zero_point_term_to_add_eV": {"r²SCAN+rVV10": -0.01}}, {"quantity": "reaction energy", "definition": "The energy of the path's end less that of the surface before the step. It's negative where the step releases energy. The product is the minimum in which this path ends, and may not be the lowest.", "eV": {"r²SCAN+rVV10": 0.21, "HSE06-D3(BJ)": 0.08, "rev-vdW-DF2": 0.03, "RPBE": -0.39, "ωB97M-V": 0.25}, "agreement": "The slab's 4 methods with dispersion agree on the sign, and span 0.22 eV, or 105% of r²SCAN+rVV10's value. RPBE, without dispersion, has the opposite sign to r²SCAN+rVV10.", "zero_point_term_to_add_eV": {"r²SCAN+rVV10": 0.0}}, {"quantity": "reaction energy to the lowest product found", "definition": "The same equation's energy, to the lowest product of a separate search over sites and conformers, which a learned potential proposed and DFT relaxed. No path to that product was calculated. This case's series take this value. Its route or site, before it relaxed: towards a Hf atom bonded to one F and six O, with the W brought to an O atom bonded to two Hf. In it O108 is bonded to W109, Hf84 and Hf98; W109 is bonded to O107, F115, O108, F113, F112 and F110; F114 is bonded to Hf88 and Hf98. The surface has also rebuilt (Hf83–F111, Hf90–F110 and Hf98–F112 formed, and Hf83–O107, Hf92–F112 and Hf98–F110 parted), which the value includes.", "eV": {"r²SCAN+rVV10": -1.7, "HSE06-D3(BJ)": -1.76, "rev-vdW-DF2": -1.7, "RPBE": -1.91, "ωB97M-V": -1.95}, "agreement": "The slab's 4 methods with dispersion agree on the sign, and span 0.25 eV, or 15% of r²SCAN+rVV10's value. RPBE, without dispersion, has the same sign as r²SCAN+rVV10."}], "notes": ["The first search's path had its top at +0.36 eV from the surface before the step in r²SCAN+rVV10, and a saddle at which none of the step's bonds was clearly changing. So the search was repeated from another seed. This record gives the second path. The first's last energy is -0.70 eV.", "No rate is given, since the barrier or the vibrations that were calculated don't support one."], "states": {"about": "All of these are r²SCAN+rVV10's, unless a key names another method. An atom's number is its place in the cell, and a bonded neighbour is any atom within about 1.3 times the sum of the covalent radii, which at a saddle can be a mere contact. Energies count from the surface before the step, with any arriving gas far away. An imaginary wavenumber is from DFT's curvature along a direction that the optimiser's model gave, so its size is a lower limit. A slab's gap and edges are those of the whole thin slab at its k-points, surface states and underside included, so they aren't the material's own. The dipole is the whole cell's, and is positive where its positive end is on top.", "in_order": [{"state": "the surface before the step", "is": "a minimum", "energy_eV": 0.0, "lengths_Å": {"W109–F110": 1.96, "W109–O108": 4.69, "O108–Hf98": 1.93}, "bonded_neighbours_Å": {"Hf98": "O108 1.93, O74 2.02, O101 2.15, O95 2.18, O104 2.28, O77 2.41, F110 2.37", "O108": "Hf98 1.93, Hf84 1.97", "W109": "O107 1.76, O104 2.00, F113 1.84, F115 1.84, F110 1.96, F112 2.05, F114 2.24", "F110": "W109 1.96, Hf98 2.37"}, "bader_charges_e": {"Hf98": 2.73, "O108": -1.22, "W109": 3.29, "F110": -0.69}, "gap_eV": {"r²SCAN+rVV10": 2.86, "HSE06-D3(BJ)": 3.93}, "band_edges_from_the_vacuum_eV": {"r²SCAN+rVV10": {"highest_filled": -7.67, "lowest_empty": -4.81}, "HSE06-D3(BJ)": {"highest_filled": -8.42, "lowest_empty": -4.49}}, "dipole_e_Å": -0.59}, {"state": "the path's start", "is": "a minimum", "energy_eV": 0.0, "lengths_Å": {"W109–F110": 2.24, "W109–O108": 4.69, "O108–Hf98": 1.93}, "other_bonds_since_the_reactants": "Hf88–F110 and Hf98–F115 formed, and Hf88–F114 parted"}, {"state": "the saddle", "is": "a saddle", "energy_eV": 0.28, "lengths_Å": {"W109–F110": 3.31, "W109–O108": 5.02, "O108–Hf98": 1.92}, "imaginary_wavenumber_per_cm": 52, "bonded_neighbours_Å": {"Hf98": "O108 1.92, O74 1.98, O101 2.09, O95 2.18, O104 2.27, O77 2.38", "O108": "Hf98 1.92, Hf84 1.98", "W109": "O107 1.78, O104 1.93, F114 1.82, F113 1.83, F115 1.89, F112 2.04", "F110": "Hf88 1.94"}, "bader_charges_e": {"Hf98": 2.69, "O108": -1.22, "W109": 3.3, "F110": -0.74}, "gap_eV": {"r²SCAN+rVV10": 2.77, "HSE06-D3(BJ)": 3.83}, "dipole_e_Å": -0.6, "other_bonds_since_the_reactants": "Hf88–F110 formed, and Hf88–F114 and Hf98–F110 parted"}, {"state": "the path's end", "is": "a minimum", "energy_eV": 0.21, "lengths_Å": {"W109–F110": 3.71, "W109–O108": 5.16, "O108–Hf98": 1.92}, "bonded_neighbours_Å": {"Hf98": "O108 1.92, O74 1.99, O101 2.08, O95 2.15, O104 2.27, O77 2.36", "O108": "Hf98 1.92, Hf84 1.99", "W109": "O107 1.81, O104 1.85, F114 1.82, F113 1.85, F115 1.88, F112 2.08", "F110": "Hf88 1.92"}, "bader_charges_e": {"Hf98": 2.69, "O108": -1.23, "W109": 3.32, "F110": -0.72}, "gap_eV": {"r²SCAN+rVV10": 2.96, "HSE06-D3(BJ)": 4.02}, "dipole_e_Å": -0.72, "other_bonds_since_the_reactants": "Hf88–F110 formed, and Hf88–F114, Hf92–O104 and Hf98–F110 parted"}]}, "structures": {"about": "Positions in Å of the reacting groups and the atoms that hold them, with the vacuum along +z. The slab is periodic in its plane, so two bonded atoms may be printed a cell apart. The minima and saddles are r²SCAN+rVV10's.", "the path's start": "O74 6.01 6.35 12.31; O77 3.25 7.25 12.55; Hf84 7.73 5.42 13.29; Hf88 2.04 5.75 13.44; O95 6.36 8.84 13.90; Hf98 5.16 7.02 14.01; O101 4.03 5.19 14.13; O104 3.92 8.92 14.22; O107 1.80 9.61 15.21; O108 6.73 6.22 14.78; W109 3.19 9.00 16.09; F110 2.58 7.07 15.12; F112 4.63 10.43 15.82; F113 3.09 10.18 17.49; F114 2.44 7.89 17.34; F115 4.74 7.79 16.21", "the saddle": "O74 6.04 6.36 12.29; O77 3.22 7.24 12.60; Hf84 7.74 5.41 13.29; Hf88 2.02 5.71 13.54; O95 6.27 8.86 13.90; Hf98 5.16 6.99 13.95; O101 4.11 5.18 14.08; O104 3.73 8.67 14.52; O107 1.75 9.91 15.10; O108 6.72 6.24 14.78; W109 3.01 9.31 16.19; F110 2.13 6.22 15.40; F112 4.54 10.59 15.73; F113 2.96 10.59 17.51; F114 1.86 8.24 17.10; F115 4.35 8.14 16.83", "the path's end": "O74 6.02 6.29 12.29; O77 3.21 7.24 12.61; Hf84 7.73 5.39 13.30; Hf88 2.00 5.68 13.57; O95 6.13 8.87 13.86; Hf98 5.14 6.96 13.95; O101 4.07 5.17 14.11; O104 3.49 8.25 14.84; O107 1.61 9.93 15.00; O108 6.72 6.25 14.78; W109 2.79 9.26 16.22; F110 1.85 5.75 15.48; F112 4.35 10.44 15.53; F113 2.67 10.73 17.33; F114 1.55 8.19 17.02; F115 4.09 8.52 17.35"}, "notes_on_the_results": {"doubts": ["At the saddle none of the step's own bonds is clearly forming or breaking: each is either well beyond a bond's length or little changed by the unstable mode, in which F110 moves most. So it's either a very loose saddle or that of another motion on the way, such as a group's turning. Values that rest on it are this path's, and a better path may lie lower."]}, "run_times": ["search for the lowest product with the learned potential PET-MAD and D3(BJ), 2 runs (115 atoms): 738 to 788 s each on 16 vCPUs (AMD EPYC).", "first guesses at the step's saddles with the learned potential PET-MAD and D3(BJ), 3 runs (115 atoms): 481 to 688 s each on 16 vCPUs (AMD EPYC, Intel Xeon).", "relaxations with a learned potential, and not DFT, 2 runs (115 atoms): 37 to 40 s each on one shared H100.", "checks of the proposed structures with the learned potential PET-MAD and D3(BJ), 4 runs (115 atoms): 24 to 224 s each on 8 vCPUs (AMD EPYC, Intel Xeon).", "r²SCAN+rVV10 relaxation in our DFT code, with the learned potential PET-MAD choosing the steps, 10 runs (108 to 115 atoms): 62 to 136 s each on 16 vCPUs (AMD EPYC).", "r²SCAN+rVV10 single point in our DFT code, with a search for lower electronic states, 16 runs (108 to 115 atoms): 121 to 242 s each on 16 vCPUs (AMD EPYC, Intel Xeon, Intel Xeon Platinum 8488C).", "r²SCAN+rVV10 relaxation of a molecule in our DFT code, with the learned potential PET-MAD choosing the steps (7 atoms): 19 s on 8 vCPUs (AMD EPYC).", "r²SCAN+rVV10 single point of a molecule in our DFT code, with a search for lower electronic states (7 atoms): 31 s on 8 vCPUs (AMD EPYC).", "search for the step's paths with the learned potential PET-MAD and D3(BJ), 2 runs (115 atoms): 4,911 to 5,806 s each on 16 vCPUs (AMD EPYC).", "searches for saddles and their ends with a learned potential, and not DFT, 6 runs (115 atoms): 26 to 341 s each on one shared H100.", "turning groups about their bonds, with no energies, 2 runs: 1 to 2 s each on 4 vCPUs (AMD EPYC, Intel Xeon).", "r²SCAN+rVV10 search for saddles and their ends in our DFT code, with the learned potential PET-MAD choosing the steps, 2 runs (115 atoms): 1,246 to 1,702 s each on 16 vCPUs (AMD EPYC, Intel Xeon).", "rev-vdW-DF2 single point in our DFT code, with a search for lower electronic states, 2 runs (115 atoms): 52 to 53 s each on 16 vCPUs (AMD EPYC).", "RPBE single point in our DFT code, with a search for lower electronic states, 2 runs (115 atoms): 60 to 83 s each on 16 vCPUs (Intel Xeon).", "HSE06-D3(BJ) single point in our DFT code, with a search for lower electronic states, 2 runs (115 atoms): 21 to 23 s each on one H100.", "ωB97M-V single point in our DFT code, with a search for lower electronic states, 2 runs (115 atoms): 47 to 74 s each on one H100.", "rev-vdW-DF2 single points on 2 structures in our DFT code, with a search for lower electronic states, 2 runs (115 atoms): 121 to 407 s each on 16 vCPUs (AMD EPYC, Intel Xeon).", "RPBE single points on 2 structures in our DFT code, with a search for lower electronic states, 2 runs (115 atoms): 91 to 98 s each on 16 vCPUs (AMD EPYC).", "HSE06-D3(BJ) single points on 2 structures in our DFT code, with a search for lower electronic states, 2 runs (115 atoms): 45 to 46 s each on one H100.", "ωB97M-V single points on 2 structures in our DFT code, with a search for lower electronic states, 2 runs (115 atoms): 95 to 98 s each on one H100.", "r²SCAN+rVV10 force constants by finite differences in our DFT code, 6 runs (115 atoms): 336 to 911 s each on 16 vCPUs (AMD EPYC, AMD EPYC 9755, Intel Xeon)."]}